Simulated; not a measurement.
{"formula": "KMnF3", "space_group": "Pm-3m", "property": "the elastic constants, and the bulk, shear and Young's moduli", "method": {"name": "small strains, starting from the crystal as relaxed in RPBE", "program": "our DFT code", "run_in": "RPBE", "as_run": ["Our DFT code strained the relaxed crystal, in RPBE."], "in_general": "The cell is strained slightly along each independent direction, its atoms are relaxed, and the elastic constants are read from the stresses, in the ground state's own method and magnetic order. The moduli are Hill's means for a dense polycrystal at 0 K. They say how a perfect crystal gives at first, and nothing of when it yields or breaks. Our DFT code, VASP or ABINIT gives the forces and stresses, and our own scripts fit the constants to them. Outside our DFT code they also relax the atoms, and they correct VASP's stress for its cutoff."}, "notes": ["Our DFT code strained the relaxed crystal, in RPBE."], "values": {"bulk_modulus_in_GPa": 51, "shear_modulus_in_GPa": 24, "Young's_modulus_in_GPa": 62}, "structure": {"cell": {"a": 4.336}, "sites": [["K", "1a", 0, 0, 0], ["Mn", "1b", 0.5, 0.5, 0.5], ["F", "3c", 0, 0.5, 0.5]], "relaxed_in": "RPBE", "starting_structure": "a measured one from the Crystallography Open Database"}, "notes_on_the_results": {"notes": ["Elastic constants in GPa (atoms relaxed under strains of about 1%): C₁₁ = 83.4, C₁₂ = 34.3, C₄₄ = 23.3.", "A polycrystal, by Hill's mean: bulk modulus 50.7 GPa, shear modulus 23.8 GPa, Young's modulus 61.7 GPa, Poisson's ratio 0.30."]}, "run_times": {"this_calculation": ["Our DFT code, RPBE relaxation in a fixed cell for the elastic constants (10 atoms, 5×5×5 k-mesh, spin-polarised, 1 step): 7 s on 16 vCPUs (Intel Xeon).", "Our DFT code, RPBE relaxation in a fixed cell for the elastic constants, 2 runs (10 atoms, 5×5×5 k-mesh, spin-polarised, 1 step): 5 to 7 s each on 4 vCPUs (AMD EPYC).", "Together these used 2.7 vCPU-minutes."]}}